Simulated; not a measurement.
{"title": "On fluorinated monoclinic HfO₂(-111), with 18.3 F per nm², one Hf atom takes 1 py", "sort": "ligand addition", "process": "A model of a step in thermal atomic layer etching. Materials and reagents are varied systematically, so this pair needn't be a known or workable etch.", "surface": "fluorinated monoclinic HfO₂(-111), with 18.3 F per nm². The reacting atom is one of the top Hf atoms, chosen for its bonds to F. As prepared it has 5 F and 3 O as neighbours, of which 1 F is terminal. But the starting surface here is a rebuilt form that a search found, 1.19 eV below the prepared one in r²SCAN+rVV10, in which the Hf atom has already come out onto the surface, 6.3 Å from its site, and has 6 F as neighbours. An O and an F have also traded sites 8 Å from that atom, which gives 0.2 eV of that gain.", "notation": "Each energy is that of its equation's right side less the left, so it's negative where energy is released. What isn't in square brackets is a gas. py is pyridine.", "series": [{"series": "On fluorides and fluorinated surfaces, a metal atom takes 1 py", "what_changes": "the surface", "here": "fluorinated monoclinic HfO₂(-111), with 18.3 F per nm²"}, {"series": "On surfaces of HfO₂ that end in a halide, a metal atom takes 1 py", "what_changes": "the face or the site", "here": "fluorinated monoclinic HfO₂(-111), with 18.3 F per nm²"}, {"series": "On fluorinated monoclinic HfO₂(-111), with 18.3 F per nm², one Hf atom takes 1 of a neutral base", "what_changes": "the ligand", "here": "py"}, {"series": "On fluorinated monoclinic HfO₂(-111), with 18.3 F per nm², one Hf atom takes one py after another", "what_changes": "their number", "here": 1}], "method": {"slab": "The slab was cut from the bulk crystal, with 3 trilayers, of which the lowest is held. Some of the top layer's O were each exchanged for two F, at places that were sought with the learned potential PET-MAD and ranked in r²SCAN+rVV10. That layer is an oxyfluoride, with about a quarter of the F below the surface. Its back has the same ending, which is held too. For this record DFT relaxed all but the 48 held atoms of the slab's 132 (Hf₃₆O₄₈F₄₈), in a periodic cell of 11.87 by 12.09 Å at 114° (1.31 nm²) that is 30 Å high.", "dft": "Plane-wave PAW DFT in our DFT code, with a cutoff of 570 eV (around which the plane waves fade out), the Γ point alone, Gaussian smearing of 0.02 eV and a dipole correction. Each gas is one molecule in a box, at the same cutoff. Structures were converged on r²SCAN+rVV10's own forces, to 0.03 eV/Å unless a doubt says otherwise, by our optimiser, in which a learned potential only chooses the next point. Each energy is then a single point with a search for lower electronic states, magnetic ones included. The values in HSE06-D3(BJ), rev-vdW-DF2, RPBE and ωB97M-V are such single points on r²SCAN+rVV10's structures, and not those methods' own minima or saddles. RPBE has no dispersion term, so can put a state that dispersion binds, as it does a large adsorbed molecule, far too high.", "search": "Each changed surface was searched with the potential PET-MAD-S 1.6, learned from r²SCAN without spin, with D3(BJ) added, in 624 to 816 relaxations from random starts, short hot dynamics, ligands placed anew and hops of anions. Only forms in which every ligand is whole and bonded to the reacting atom, and no other metal atom has moved by over 1.6 Å, were counted. Those counts include a deeper search, from new starts and with more moves of anions, for the starting surface, the surface with 1 py on its Hf atom and the surface without its Hf atom and 4 F. The prepared surface stays the start unless DFT puts another form over 0.1 eV lower. A further search began from a form of the state before that DFT had relaxed. More starts were then made from these states' forms and their relatives' (with other ligands, or more or fewer, on this slab or a like one), and most were first relaxed and ranked with a second learned potential. Such a start led DFT to the given form of [the starting surface], [the surface with 1 py on its Hf atom] and [the surface without its Hf atom and 4 F]. This record's counts and times leave out that ranking, and the starts that weren't kept. Molecules' shapes and spins were searched with the learned potential OrbMol-v2. DFT relaxed the lowest one or few of each, and its own lowest is given. A lower form may exist."}, "known_errors": ["This sort of step hasn't been checked against measurements on surfaces.", "A search with twice the effort and another seed led DFT to a form of one of the changed surfaces over 0.1 eV lower in 11 of 46 repeated cases (by up to 1.33 eV). Those repeats were made without any deeper search. On halides, slabs with 1.5 to 2.1 times the atoms changed 12 cases' energies by 0.076 eV on average (2.1% of their mean size), and by at most 0.22. VASP, on the same structures and where it found the same total moments, changed 26 cases' energies by 0.035 eV on average (1.3% of their mean size), and by at most 0.18. A finer k-mesh changed 24 cases' energies by 0.007 eV on average (0.2% of their mean size), and by at most 0.08.", "With two or more ligands on the atom, one search alone can miss a far lower form. ", "Molecules and crystals passed our check of the changes between like cases, against measured or tabulated enthalpies, which include the vibrations that these energies lack. r²SCAN+rVV10's mean errors, with their shares of the enthalpies' mean size, were 0.17 eV (5%) for 19 sublimations of halides, 0.10 eV (9%) for 13 gaseous dimers and adducts, 0.31 eV (33%) for 9 gas reactions that each exchange two to four F for Cl (half of it from InF₃ alone) and 0.33 eV (35%) for 4 reactions that form gaseous acetylacetonates. In the first two groups its values mostly lie above the enthalpies. On r²SCAN+rVV10's structures the four shares were 4, 8, 50 and 52% in HSE06-D3(BJ); 11, 10, 39 and 46% in rev-vdW-DF2; 43, 42, 41 and 53% in RPBE; 4, 5, 35 and 24% in ωB97M-V.", "Energies are electronic ones, extrapolated to no smearing, with no zero-point, thermal or entropy terms and no spin–orbit coupling. They hold for this slab and coverage, and the slab's size wasn't varied for this case.", "These are differences between minima. No barrier was calculated, nor any decomposition of the ligands, and each gas is the one written molecule, though some would condense or form larger ones."], "doubts": ["Some of these results are doubtful; see the notes after them."], "values": [{"quantity": "energy to take up the last ligand", "definition": "[the starting surface] + pyridine → [the surface with 1 py on its Hf atom]", "eV": {"r²SCAN+rVV10": -2.1, "HSE06-D3(BJ)": -2.01, "rev-vdW-DF2": -1.72, "RPBE": -0.13, "ωB97M-V": -2.17}, "agreement": "The 4 methods with dispersion agree on the sign, and span 0.45 eV, or 21% of r²SCAN+rVV10's value. RPBE, without dispersion, has the same sign as r²SCAN+rVV10."}, {"quantity": "energy for the atom to leave with its ligands", "definition": "[the surface with 1 py on its Hf atom] → [the surface without its Hf atom and 4 F] + HfF₄(py)", "eV": {"r²SCAN+rVV10": 3.68, "HSE06-D3(BJ)": 3.47, "rev-vdW-DF2": 2.85, "RPBE": 0.46, "ωB97M-V": 3.85}, "agreement": "The 4 methods with dispersion agree on the sign, and span 1.00 eV, or 27% of r²SCAN+rVV10's value. RPBE, without dispersion, has the same sign as r²SCAN+rVV10."}, {"quantity": "energy for the atom to leave as its plain halide", "definition": "[the starting surface] → [the surface without its Hf atom and 4 F] + HfF₄", "eV": {"r²SCAN+rVV10": 2.78, "HSE06-D3(BJ)": 2.59, "rev-vdW-DF2": 2.19, "RPBE": 1.03, "ωB97M-V": 2.87}, "agreement": "The 4 methods with dispersion agree on the sign, and span 0.68 eV, or 24% of r²SCAN+rVV10's value. RPBE, without dispersion, has the same sign as r²SCAN+rVV10."}, {"quantity": "energy of the whole removal from this site", "definition": "[the starting surface] + pyridine → [the surface without its Hf atom and 4 F] + HfF₄(py)", "eV": {"r²SCAN+rVV10": 1.58, "HSE06-D3(BJ)": 1.47, "rev-vdW-DF2": 1.13, "RPBE": 0.33, "ωB97M-V": 1.68}, "agreement": "The 4 methods with dispersion agree on the sign, and span 0.55 eV, or 35% of r²SCAN+rVV10's value. RPBE, without dispersion, has the same sign as r²SCAN+rVV10."}], "notes": ["With 1 py, 1 of the surface's own O has changed site. That state's energy includes this, on which the methods can differ much.", "With 1 py, the Hf atom has moved 6.7 Å from its place in the rebuilt surface."], "states": {"about": "All of these are r²SCAN+rVV10's, unless a key names another method. An atom's number is its place in the cell, and a bonded neighbour is any atom within about 1.3 times the sum of the covalent radii. A slab's gap and edges are those of the whole thin slab at its k-points, surface states and underside included, so they aren't the material's own. Where a molecule has no bound empty level, its LUMO is a state of its box. The dipole is the whole cell's, and is positive where its positive end is on top. Numbers differ from state to state. Positions are those of the reacting atom, its ligands and their bonded neighbours, or of the atoms around a vacancy, with the vacuum along +z.", "each": [{"state": "the starting surface", "formula": "Hf₃₆O₄₈F₄₈", "other_starts_relaxed_by_dft_lie_higher_by_eV": [0.22, 0.35, 0.62, 0.67, 0.68, 0.76, 0.77, 0.9, 1.19], "bonded_neighbours_Å": {"Hf112": "F127 1.88, F131 1.89, F95 1.89, F125 2.19, F130 2.20, F128 2.22"}, "bonds_that_tie_it_to_the_surface_Å": {"Hf112": [2.19, 2.2, 2.22]}, "bader_charges_e": {"Hf112": 2.85}, "gap_eV": {"r²SCAN+rVV10": 5.09, "HSE06-D3(BJ)": 6.27}, "band_edges_from_the_vacuum_eV": {"r²SCAN+rVV10": {"highest_filled": -9.91, "lowest_empty": -4.83}, "HSE06-D3(BJ)": {"highest_filled": -10.78, "lowest_empty": -4.51}}, "dipole_e_Å": -0.24, "positions_Å": "F95 0.26 -3.77 18.75; Hf112 -0.50 -2.18 18.07; F125 -1.22 -0.74 16.59; F127 -1.98 -1.86 19.19; F128 0.85 -2.43 16.33; F130 -1.84 -3.41 16.84; F131 0.70 -0.86 18.68"}, {"state": "the surface with 1 py on its Hf atom", "formula": "Hf₃₆C₅H₅NO₄₈F₄₈", "other_starts_relaxed_by_dft_lie_higher_by_eV": [0.44, 0.68, 0.99, 1.25, 1.27, 1.91, 1.91, 1.91, 1.95], "bonded_neighbours_Å": {"Hf112": "F100 1.89, F129 1.89, F132 2.06, F124 2.14, F127 2.15, N133 2.24"}, "bonds_that_tie_it_to_the_surface_Å": {"Hf112": [2.06, 2.14, 2.15]}, "ligands'_bonds_to_metal_atoms_Å": ["py: N133–Hf112 2.24"], "rise_from_its_starting_place_Å": -0.09, "bader_charges_e": {"Hf112": 2.85, "N133": -1.39, "sum over the ligands": 0.19}, "gap_eV": {"r²SCAN+rVV10": 4.32, "HSE06-D3(BJ)": 5.06}, "band_edges_from_the_vacuum_eV": {"r²SCAN+rVV10": {"highest_filled": -7.95, "lowest_empty": -3.62}, "HSE06-D3(BJ)": {"highest_filled": -8.38, "lowest_empty": -3.32}}, "dipole_e_Å": 0.6, "positions_Å": "F100 -5.06 0.53 19.10; Hf112 -5.95 1.76 17.98; F124 -6.64 3.16 16.52; F127 -4.52 1.29 16.45; F129 -7.24 2.46 19.16; F132 -7.16 0.44 16.98; N133 -4.48 3.38 18.47; C134 -4.87 4.67 18.49; C135 -3.96 5.71 18.52; C136 -2.60 5.41 18.52; C137 -2.20 4.08 18.53; C138 -3.16 3.09 18.50; H139 -5.93 4.85 18.45; H140 -4.32 6.73 18.49; H141 -1.87 6.21 18.50; H142 -1.15 3.81 18.53; H143 -2.89 2.04 18.48"}, {"state": "pyridine", "formula": "C₅H₅N", "bader_charges_e": {"N1": -1.24}}, {"state": "the surface without its Hf atom and 4 F", "formula": "Hf₃₅O₄₈F₄₄", "other_starts_relaxed_by_dft_lie_higher_by_eV": [0.29, 0.32, 0.35, 0.35, 0.69, 0.93, 1.0, 1.0, 1.02, 1.18], "bonded_neighbours_Å": {"F124": "Hf105 1.89", "F126": "Hf111 1.89", "F121": "Hf103 1.89", "Hf105": "F124 1.89, F100 2.22, O93 2.11, O110 2.14, O88 2.18, O86 2.21, O80 2.23", "F123": "Hf106 1.90", "Hf112": "F127 1.87, F116 2.10, F99 2.22, F113 2.43, O85 2.05, O110 2.12, O88 2.14", "Hf106": "F123 1.90, F119 2.18, O89 2.10, O108 2.12, O85 2.14, O91 2.23, O79 2.27"}, "gap_eV": {"r²SCAN+rVV10": 5.04, "HSE06-D3(BJ)": 6.23}, "dipole_e_Å": -0.01, "positions_Å": "Hf105 -3.50 9.35 14.50; Hf106 2.61 13.06 14.53; Hf112 -0.61 10.79 15.18; F121 -6.46 10.78 16.63; F123 2.82 12.85 16.41; F124 -3.72 9.42 16.38; F126 -7.11 7.24 16.94"}, {"state": "HfF₄(py)", "formula": "HfC₅H₅NF₄", "other_starts_relaxed_by_dft_lie_higher_by_eV": [0.0], "bonded_neighbours_Å": {"Hf1": "F4 1.90, F2 1.91, F3 1.91, F5 1.91, N6 2.40"}, "bader_charges_e": {"Hf1": 2.79, "F2": -0.72, "F3": -0.72, "F4": -0.71, "F5": -0.72, "N6": -1.35}, "homo_lumo_gap_eV": {"r²SCAN+rVV10": 4.95, "HSE06-D3(BJ)": 5.74}, "positions_Å": "Hf1 7.69 11.34 7.00; F2 6.86 12.77 6.05; F3 6.42 9.96 6.58; F4 9.35 11.23 6.07; F5 7.75 12.17 8.72; N6 8.61 9.54 8.29; C7 8.48 8.27 7.87; C8 9.09 7.21 8.51; C9 9.86 7.47 9.64; C10 9.99 8.78 10.08; C11 9.35 9.78 9.38; H12 7.86 8.12 7.00; H13 8.96 6.21 8.14; H14 10.36 6.66 10.16; H15 10.58 9.02 10.95; H16 9.41 10.82 9.69"}, {"state": "HfF₄", "formula": "HfF₄", "bonded_neighbours_Å": {"Hf1": "F5 1.89, F2 1.89, F4 1.89, F3 1.89"}, "bader_charges_e": {"Hf1": 2.78, "F5": -0.69}}]}, "notes_on_the_results": {"doubts": ["In the surface with 1 py on its Hf atom, 5 atoms that lay over 6 Å from the site have moved by over 0.9 Å, so its energy includes a wider rearrangement, and may depend on the cell."]}, "run_times": ["r²SCAN+rVV10 relaxation in our DFT code, with the learned potential PET-MAD choosing the steps, 36 runs (127 to 143 atoms): 49 to 499 s each on 16 vCPUs (AMD EPYC, AMD EPYC 9755, Intel Xeon).", "r²SCAN+rVV10 single point in our DFT code, with a search for lower electronic states, 36 runs (127 to 143 atoms): 107 to 1,287 s each on 16 vCPUs (AMD EPYC, AMD EPYC 9755, Intel Xeon).", "search for low forms with the learned potential PET-MAD and D3(BJ), 9 runs (127 to 143 atoms): 1,015 to 7,821 s each on 16 vCPUs (AMD EPYC, Intel Xeon).", "search for low forms with the learned potential PET-MAD and D3(BJ), 2 runs (132 atoms): 2,645 to 3,143 s each on 32 vCPUs (AMD EPYC).", "rev-vdW-DF2 single point in our DFT code, with a search for lower electronic states, 4 runs (127 to 143 atoms): 71 to 189 s each on 16 vCPUs (AMD EPYC, AMD EPYC 9755).", "RPBE single point in our DFT code, with a search for lower electronic states, 4 runs (127 to 143 atoms): 51 to 153 s each on 16 vCPUs (AMD EPYC, AMD EPYC 9755).", "HSE06-D3(BJ) single point in our DFT code, with a search for lower electronic states, 4 runs (127 to 143 atoms): 23 to 26 s each on one H100.", "ωB97M-V single point in our DFT code, with a search for lower electronic states, 4 runs (127 to 143 atoms): 56 to 72 s each on one H100.", "search for a molecule's low forms with the learned potential OrbMol-v2, 3 runs (5 to 16 atoms): 16 to 45 s each on 8 vCPUs (Intel Xeon).", "r²SCAN+rVV10 relaxation of a molecule in our DFT code, with the learned potential OrbMol-v2 choosing the steps, 4 runs (5 to 16 atoms): 21 to 208 s each on 16 vCPUs (AMD EPYC).", "r²SCAN+rVV10 single point of a molecule in our DFT code, with a search for lower electronic states, 2 runs (5 to 11 atoms): 57 to 74 s each on 8 vCPUs (AMD EPYC).", "rev-vdW-DF2 single point of a molecule in our DFT code, with a search for lower electronic states, 2 runs (5 to 11 atoms): 22 to 30 s each on 8 vCPUs (AMD EPYC).", "RPBE single point of a molecule in our DFT code, with a search for lower electronic states, 2 runs (5 to 11 atoms): 11 to 16 s each on 8 vCPUs (AMD EPYC).", "HSE06-D3(BJ) single point of a molecule in our DFT code, with a search for lower electronic states (11 atoms): 37 s on 8 vCPUs (AMD EPYC).", "ωB97M-V single point of a molecule in our DFT code, with a search for lower electronic states (11 atoms): 92 s on 8 vCPUs (AMD EPYC).", "r²SCAN+rVV10 single point of a molecule in our DFT code, with a search for lower electronic states, 2 runs (16 atoms): 130 to 175 s each on 16 vCPUs (AMD EPYC 9755, Intel Xeon).", "rev-vdW-DF2 single point of a molecule in our DFT code, with a search for lower electronic states (16 atoms): 71 s on 16 vCPUs (AMD EPYC 9755).", "RPBE single point of a molecule in our DFT code, with a search for lower electronic states (16 atoms): 45 s on 16 vCPUs (AMD EPYC 9755).", "HSE06-D3(BJ) single point of a molecule in our DFT code, with a search for lower electronic states (16 atoms): 81 s on 16 vCPUs (Intel Xeon).", "ωB97M-V single point of a molecule in our DFT code, with a search for lower electronic states (16 atoms): 221 s on 16 vCPUs (AMD EPYC).", "HSE06-D3(BJ) single point of a molecule in our DFT code, with a search for lower electronic states (5 atoms): 11 s on one H200.", "ωB97M-V single point of a molecule in our DFT code, with a search for lower electronic states (5 atoms): 17 s on one H100."]}